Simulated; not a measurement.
{"formula": "W2O3(PO4)2", "space_group": "P2_1/m", "property": "relaxed structure and formation energy", "method": {"name": "r²SCAN", "program": "dft", "known_error": "On oxides and halides in our tests, it missed measured formation enthalpies by 0.07 eV per atom and volumes by 1% on average. Its competing phases and elements may have used any of our builds. Put on one zero, their energies agreed within 0.13 meV per atom in nine of ten, but about one magnetic run in fifty ended in another state."}, "notes": ["The values with spin–orbit coupling rest on a further run, with no atom moved. All the others leave it out.", "The hull is built from a list of measured and predicted phases of these elements, in the same method. Most of those were relaxed by a learned potential and then loosely by DFT, which in a few left the potential's cell as it was.", "In our tests the cohesive energies of 22 transition metals missed by 0.4 eV per atom on average, and a compound carries its elements' errors in proportion.", "A label such as W1 counts that element's sites, in the structure's order.", "The formation energy is relative to bcc W, black P (measured enthalpies usually start from red P or else from white P, which lies higher) and O₂ molecules.", "The relaxed crystal is itself among the listed phases, one from the Materials Project.", "The gap in r²SCAN is typically 20 to 30% too narrow, by our tests."], "structure": {"cell": {"a": 7.844, "b": 12.541, "c": 7.853, "beta": 92.47}, "sites": [["W", "2e", 0.3601, 0.25, 0.6989], ["W", "2e", 0.6353, 0.25, 0.3086], ["W", "4f", 0.1535, 0.0032, 0.1905], ["P", "2e", 0.073, 0.25, 0.3464], ["P", "2e", 0.7502, 0.25, 0.8952], ["P", "4f", 0.2513, 0.0044, 0.6154], ["O", "2a", 0, 0, 0], ["O", "2e", 0.2067, 0.25, 0.8432], ["O", "2e", 0.2082, 0.25, 0.4938], ["O", "2e", 0.4496, 0.25, 0.1901], ["O", "2e", 0.555, 0.25, 0.8521], ["O", "2e", 0.5603, 0.25, 0.5177], ["O", "2e", 0.7782, 0.25, 0.0857], ["O", "2e", 0.8964, 0.25, 0.4127], ["O", "4f", 0.0742, 0.0267, 0.6692], ["O", "4f", 0.1044, 0.1514, 0.2346], ["O", "4f", 0.1693, 0.6523, 0.1869], ["O", "4f", 0.2617, 0.5043, 0.42], ["O", "4f", 0.3312, 0.5952, 0.6976], ["O", "4f", 0.3332, 0.0253, 0.0855], ["O", "4f", 0.373, 0.0977, 0.6686]], "relaxed_in": "r²SCAN", "before_relaxation": {"source": "a calculated one from the Open Quantum Materials Database", "space_group": "P2_1/m", "cell": {"a": 7.697, "b": 12.559, "c": 7.743, "beta": 91.49}, "sites": [["W", "2e", 0.355, 0.25, 0.709], ["W", "2e", 0.6318, 0.25, 0.3088], ["W", "4f", 0.1594, 0.004, 0.1895], ["P", "2e", 0.0729, 0.25, 0.3487], ["P", "2e", 0.7508, 0.25, 0.8962], ["P", "4f", 0.2559, 0.0046, 0.6174], ["O", "2a", 0, 0, 0], ["O", "2e", 0.1898, 0.25, 0.8538], ["O", "2e", 0.2092, 0.25, 0.4977], ["O", "2e", 0.4388, 0.25, 0.192], ["O", "2e", 0.5497, 0.25, 0.8671], ["O", "2e", 0.5599, 0.25, 0.5257], ["O", "2e", 0.7871, 0.25, 0.0889], ["O", "2e", 0.893, 0.25, 0.4207], ["O", "4f", 0.0712, 0.0263, 0.6644], ["O", "4f", 0.1064, 0.1519, 0.2335], ["O", "4f", 0.1712, 0.6521, 0.1917], ["O", "4f", 0.2768, 0.5021, 0.4189], ["O", "4f", 0.336, 0.5947, 0.7022], ["O", "4f", 0.3427, 0.0262, 0.074], ["O", "4f", 0.3766, 0.0974, 0.6789]]}}, "values": {"formation_energy_eV_per_atom": -2.307, "energy_above_hull_meV_per_atom": 5, "cohesive_energy_eV_per_atom": 5.9, "band_gap_eV": 2.77, "gap_is_direct": false, "least_direct_gap_eV": 2.8, "density_g_per_cm3": 5.21, "volume_Å3_per_atom": 12.86, "magnetic_order": "none", "formation_energy_with_spin_orbit_eV_per_atom": -2.298, "band_gap_with_spin_orbit_eV": 2.75, "least_direct_gap_with_spin_orbit_eV": 2.78, "dimensions_of_bonding": 3, "is_polar": false, "nearest_neighbours_Å": {"P–O": 1.5, "W–O": 1.69}, "neighbours": {"W1": "6 O (1 at 1.69 and 5 at 1.90 to 2.16 Å) [WO₆ octahedron, uneven bonds, angles 80 to 99°]", "W2 and W3": "6 O at 1.69 to 2.17 Å [WO₆ octahedron, uneven bonds, angles 78 to 101°]", "P1, P2 and P3": "4 O at 1.50 to 1.56 Å", "O1": "2 W at 1.88 Å (180° apart)", "O2, O4 and O14": "1 W at 1.69 Å", "O3, O5, O7, O10, O11, O12, O13 and O15": "1 P at 1.50 to 1.56 Å and 1 W at 1.90 to 2.12 Å (P–O–W 138 to 174°)", "O6": "2 W at 1.77 and 2.16 Å (153° apart)", "O8 and O9": "1 P at 1.50 Å and 1 W at 2.17 Å (P–O–W 138 to 155°)"}, "shortest_distances_of_other_pairs_Å": {"W–W": 3.76}, "lowest_mixture_of_other_formulas": [{"formula": "WO(P2O7)", "space_group": "C2/m", "share_of_atoms": 0.733, "formation_energy_eV_per_atom": -2.263, "structure_is_from": "the Materials Project"}, {"formula": "WO3", "space_group": "Pbcn", "share_of_atoms": 0.267, "formation_energy_eV_per_atom": -2.313, "structure_is_from": "the Materials Project"}], "energy_above_that_mixture_meV_per_atom": -31}, "notes_on_the_results": {"notes": ["DFT reaches this structure both by itself and after a learned potential has taken the relaxation's first steps. No distortion of lower symmetry was looked for, except any that an order of spins or orbitals brings, so the crystal may be unstable against one.", "Through its 6 O, each W shares corners with 1 W (W–O–W 153 to 180°) and 4 P. Through its 4 O, each P shares corners with 4 W.", "The crystal lies 5 meV per atom above another structure of this formula, one from the Materials Project in space group Pnma. That structure has a formation energy of −2.312 eV per atom and 13.2 Å³ per atom, and is listed with 60 atoms in its primitive cell. On its own mesh of k-points, that structure's gap is 2.9 eV in r²SCAN. The Materials Project or the COD lists a sample in that space group.", "No moments survive from a start with parallel spins.", "The band gap is indirect, from the zone-boundary point k = (0, 0, 0.5) to the zone-boundary point k = (0.5, 0, 0). The least direct gap lies at the zone-boundary point k = (0, 0, 0.5). Here k is in the reciprocal axes of the conventional cell."]}, "run_times": {"relaxation_and_ground_state": ["The learned potential PET-MAD, first guess at the structure, which DFT may not use (60 atoms): 19 s on 4 vCPUs (AMD EPYC).", "r²SCAN single point, 3 runs (60 atoms): from 18 s (16 k-points, spin-polarised) to 27 s (60 k-points) on 16 vCPUs (Intel Xeon), summing to 69 s.", "r²SCAN single point (60 atoms, 8 k-points): 48 s on 4 vCPUs (Intel Xeon).", "r²SCAN relaxation, 2 runs (60 atoms, 8 steps): 19 s (16 k-points) and 26 s (8 k-points) on 16 vCPUs (Intel Xeon).", "r²SCAN single point with band energies, 2 runs (60 atoms, 16 k-points): 53 s (bands at 38 k-points) and 86 s (bands at 64 k-points) on 16 vCPUs (Intel Xeon).", "r²SCAN+SOC single point with band energies (60 atoms, 8 k-points, bands at 13 k-points): 63 s on 16 vCPUs (Intel Xeon).", "Together these used 89 vCPU-minutes."]}}